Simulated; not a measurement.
{"formula": "C14H6CrO6S", "space_group": "P-1", "property": "spin–orbit splittings at the band edges", "method": {"name": "r²SCAN with spin–orbit coupling", "program": "dft", "known_error": "In our tests on 11 semiconductors with no atom heavier than tellurium, r²SCAN's split-off energies were typically 5% under the measured ones (in Carrier and Wei, arXiv:cond-mat/0403409), while its gaps are usually too narrow, and its spin splittings have had only one test against measurement (Sakano et al., arXiv:1205.3005)."}, "notes": ["The bands, and so the gap, were made self-consistent with spin–orbit coupling, with no atom moved.", "The crystal has an inversion, which with time reversal keeps every level twofold, so no band's spins are split.", "Coordinates of k are in the reciprocal axes of the conventional cell."], "caution": "The crystal's structure or ground state is in some doubt; see the notes after the results.", "structure": {"cell": {"a": 6.668, "b": 9.332, "c": 11.113, "alpha": 94.12, "beta": 99.63, "gamma": 99.45}, "sites": [["Cr", "2i", 0.1726, 0.1984, 0.3782], ["H", "2i", 0.138, 0.1761, 0.9068], ["H", "2i", 0.1839, 0.402, 0.8021], ["H", "2i", 0.2695, 0.679, 0.8221], ["H", "2i", 0.3584, 0.9122, 0.9567], ["H", "2i", 0.3646, 0.6755, 0.2755], ["H", "2i", 0.4127, 0.9102, 0.1826], ["C", "2i", 0.1105, 0.8847, 0.6602], ["C", "2i", 0.0928, 0.3824, 0.3672], ["C", "2i", 0.1815, 0.2831, 0.9579], ["C", "2i", 0.173, 0.2172, 0.5437], ["C", "2i", 0.2068, 0.4074, 0.9011], ["C", "2i", 0.207, 0.2905, 0.0875], ["C", "2i", 0.2578, 0.0163, 0.3971], ["C", "2i", 0.2614, 0.5461, 0.9718], ["C", "2i", 0.2895, 0.5491, 0.1], ["C", "2i", 0.2893, 0.6797, 0.921], ["C", "2i", 0.3443, 0.678, 0.1771], ["C", "2i", 0.3412, 0.8094, 0.9967], ["C", "2i", 0.3696, 0.8083, 0.1241], ["C", "2i", 0.4472, 0.3011, 0.3985], ["O", "2i", 0.0459, 0.4953, 0.3653], ["O", "2i", 0.1751, 0.2265, 0.6482], ["O", "2i", 0.263, 0.4216, 0.1539], ["O", "2i", 0.285, 0.928, 0.6883], ["O", "2i", 0.3092, 0.9064, 0.4117], ["O", "2i", 0.3908, 0.6293, 0.5905], ["S", "2i", 0.1668, 0.1422, 0.162]], "relaxed_in": "r²SCAN+rVV10", "starting_structure": "a measured one from the Crystallography Open Database"}, "values": {"r²SCAN_gap_without_the_coupling_eV": 1.6, "r²SCAN_gap_with_the_coupling_eV": 1.6, "valence_top_at": "zone-boundary point k = (0, 0.5, 0)", "conduction_bottom_at": "near k = (0.17, 0.46, −0.5)", "valence_spin_splitting_meV": 0, "valence_spin_splitting_coefficient_α_eV_Å": 0, "conduction_spin_splitting_meV": 0, "conduction_spin_splitting_coefficient_α_eV_Å": 0}, "ground_state": {"method": "r²SCAN+rVV10", "program": "dft", "energy_above_hull_meV_per_atom": 350, "magnetic_order": "none"}, "notes_on_the_results": {"notes": ["Without the coupling, neither edge is a threefold level that lies clear of the other bands, so no split-off energy is given.", "The remaining notes are on the crystal's structure and ground state.", "The crystal's relaxation moved far from the starting structure.", "Its volume ends 7% smaller than in the measured structure from which it began. The calculation leaves out thermal and zero-point expansion.", "In our tests on crystals of molecules, so narrow a gap in r²SCAN+rVV10 was typically 25 to 40% narrower than HSE06's."]}, "run_times": {"this_property": ["r²SCAN single point, 2 runs (56 atoms): 14 s (16 k-points) and 33 s (72 k-points) on 16 vCPUs (Intel Xeon).", "r²SCAN single point with band energies, 3 runs (56 atoms, 16 k-points): from 31 s (bands at 15 k-points) to 69 s (bands at 95 k-points) on 16 vCPUs (Intel Xeon), summing to 2.2 min.", "r²SCAN+SOC single point with band energies (56 atoms, 16 k-points, with a search for the band edges over many further k-points): 53 s on 16 vCPUs (Intel Xeon).", "Together these used 62 vCPU-minutes."]}}